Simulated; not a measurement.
{"formula": "Cu2(CH4N2S)(CN)2", "space_group": "P2_1", "property": "band gap", "method": {"name": "HSE06, without phonons or spin–orbit coupling, but for the values that name the coupling", "program": "dft", "known_error": "In our tests on 80 compounds of Cu or Ag, HSE06 missed the measured gap by 0.35 eV on average, and was usually too narrow."}, "notes": ["Coordinates of k are in the reciprocal axes of the conventional cell."], "caution": "The crystal's structure or ground state is in some doubt; see the notes after the results.", "structure": {"cell": {"a": 3.67, "b": 12.98, "c": 7.132, "beta": 94.8}, "sites": [["Cu", "2a", 0.2018, 0, 0.1515], ["Cu", "2a", 0.0092, 0.8322, 0.5558], ["C", "2a", -0.0733, 0.6985, 0.6398], ["C", "2a", 0.1103, 0.9679, 0.9], ["C", "2a", 0.5338, 0.2594, 0.7984], ["N", "2a", -0.1293, 0.6188, 0.708], ["N", "2a", 0.0442, 0.9357, 0.7479], ["N", "2a", 0.4013, 0.2685, 0.9642], ["N", "2a", 0.3768, 0.668, 0.2648], ["H", "2a", 0.346, 0.3388, 0.0149], ["H", "2a", 0.2813, 0.6624, 0.3933], ["H", "2a", 0.3703, 0.2073, 0.0495], ["H", "2a", 0.4255, 0.6021, 0.1952], ["S", "2a", 0.5765, 0.3687, 0.6582]], "relaxed_in": "r²SCAN", "starting_structure": "a measured one from the Crystallography Open Database"}, "values": {"band_gap_eV": 3.19, "gap_type": "indirect", "valence_top_at": "Γ", "conduction_bottom_at": "zone-boundary point k = (0.5, 0, −0.5)", "least_direct_gap_eV": 3.48, "least_direct_gap_at": "zone-boundary point k = (0.5, 0, −0.5)", "band_gap_with_spin_orbit_eV": 3.18}, "ground_state": {"method": "r²SCAN", "program": "dft", "energy_above_hull_meV_per_atom": 170, "band_gap_eV": 2.09, "magnetic_order": "none"}, "notes_on_the_results": {"notes": ["The gap with spin–orbit coupling is HSE06's, less the 0.01 eV that the coupling takes from the gap in r²SCAN on this structure.", "The remaining notes are on the crystal's structure and ground state.", "The crystal's relaxation moved far from the starting structure."]}, "run_times": {"this_property": ["HSE06 single point with band energies (28 atoms, 30 k-points, bands at 7 k-points): 58 s on 16 vCPUs (AMD EPYC).", "r²SCAN+SOC single point with band energies (28 atoms, 36 k-points, with a search for the band edges over many further k-points): 98 s on 16 vCPUs (AMD EPYC).", "Together these used 42 vCPU-minutes.", "Of these, the runs added for a study of the band edges with spin–orbit coupling (methods run: r²SCAN+SOC) used 26 vCPU-minutes.", "A calculation may also rest on runs that weren't added for it."]}}